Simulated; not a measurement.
{"formula": "V3FeRh2", "space_group": "Cmmm", "property": "orbital make-up of the electronic states", "method": {"name": "r²SCAN, with Löwdin's projections of the states", "program": "our DFT code", "known_error": "In our tests on 61 crystals, our DFT code and VASP agreed within 0.05 eV on a centre and 1 point on a share nine times in ten, but another choice of orbitals often changes a share by 10 to 60% of itself, and typically moves a centre by 0.1 eV, or by 0.3 for an early metal's d and 0.7 for a metal's p."}, "notes": ["Our DFT code projects the states on free atoms' orbitals, made orthogonal by Löwdin's method, and our own script averages over energy, so counts and shares are approximate.", "A shell's centre is the mean energy of the middle 80% of its filled states, over all its element's atoms, and its marks are the means around their 10% and 90% points. Its count includes its share of the bonds, so a formally empty shell has one too.", "Energies are from the Fermi level, and states are counted down to −12 eV, or −17 for V 3d. A shell may have gaps between its marks, so its centre is a mean and needn't be a level. Weight in a distant band can pull a mark far out, and the centre too.", "Densities of states are of both spins, and are converged to about 5%, except beside narrow peaks and in dips. Those at the Fermi level are averaged over about 0.1 eV, so beside a steep edge they take in its tail.", "The rest of the states lies in shells that aren't named, such as most elements' outer s, or in no orbital, as between the atoms. Most metals' empty p shells aren't projected on, so their neighbours' counts and shares take in part of that weight.", "The remaining notes are on the crystal's structure and ground state.", "r²SCAN puts the magnetic metals Cr, Fe and Co too low in energy beside many of their compounds, so one that has been made can seem unstable, most of all where that element is among its competing phases.", "r²SCAN can give a metal moments that are too large, or that the real one lacks, and can choose the wrong order."], "structure": {"cell": {"a": 3.932, "b": 11.825, "c": 6.902}, "sites": [["V", "4k", 0, 0, 0.2487], ["V", "8n", 0, 0.3303, 0.2409], ["Fe", "4i", 0, 0.1649, 0], ["Rh", "2b", 0.5, 0, 0], ["Rh", "2c", 0.5, 0, 0.5], ["Rh", "4j", 0, 0.167, 0.5]], "relaxed_in": "r²SCAN", "starting_structure": "a calculated one from the Alexandria database"}, "values": {"filled_shells": {"V 3d": {"electrons_per_atom": 3.8, "centre_eV": -2.26, "lower_mark_eV": -4.6, "upper_mark_eV": -0.4}, "Fe 3d": {"electrons_per_atom": 6.8, "centre_eV": -2.63, "lower_mark_eV": -4.2, "upper_mark_eV": -0.8}, "Rh 4d": {"electrons_per_atom": 8.3, "centre_eV": -3.41, "lower_mark_eV": -5.0, "upper_mark_eV": -1.4}}, "states_at_the_fermi_level_per_eV_per_atom": 0.95, "mean_states_per_eV_per_atom_in_ranges_from_the_fermi_level": {"−1.5 to 0 eV": 0.93, "−0.3 to 0 eV": 0.92, "0 to 0.3 eV": 1.07, "0 to 1.5 eV": 1.36}, "shares_at_the_fermi_level_percent": {"V 3d": 61, "Rh 4d": 17, "Fe 3d": 12, "the rest": 10}, "states_at_the_fermi_level_per_eV_per_atom_of_its_element": {"V 3d": 1.16, "Fe 3d": 0.66, "Rh 4d": 0.49}}, "ground_state": {"method": "r²SCAN", "program": "our DFT code", "energy_above_hull_meV_per_atom": 136, "magnetic_order": "antiferromagnetic"}, "notes_on_the_results": {"notes": ["Within 1.5 eV of the Fermi level the density of states, per eV and atom and averaged over about 0.1 eV, is highest (1.85) at the upper end of that range. Within 1.5 eV of the Fermi level it is lowest (0.76) at −0.60 eV."]}, "run_times": {"this_property": ["Our DFT code, r²SCAN single point with density of states (24 atoms, 300 k-points, 1,620-point k-mesh for the density of states, spin-polarised): 9.4 min on 16 vCPUs (AMD EPYC)."]}}